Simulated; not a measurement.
{"formula": "Na3Ce2(CO3)4F", "space_group": "P6_3/mmc", "property": "effective masses", "method": {"name": "r²SCAN+U without spin–orbit coupling or phonons, as the bare bands' conductivity masses, averaged over each edge's carriers at 300 K", "program": "The DFT code and BoltzTraP2 26.3.1"}, "notes": ["A carrier's mass is the harmonic mean over directions.", "The distance to the next band is the least at one k-point, among the states within 0.1 eV of the edge.", "A density-of-states mass is that of one band with both spins which would hold as many carriers.", "The moments are held in their order, which a real crystal may have lost at 300 K. Another order, even of nearly the same energy, can halve or double a heavy mass.", "Values are capped at 50 mₑ. A heavier mass is only rough, and the interpolation's noise can make it far too light.", "These masses can depend strongly on the U, and with the same U two codes differed by a quarter in one of our tests. Real carriers in such a crystal may hop as small polarons, which are left out.", "The remaining notes are on the crystal's structure and ground state.", "In our tests on UO₂, CeO₂ and CeF₃, the gap in r²SCAN+U was about 1 to 3 eV too narrow (against the measured gaps in Chen and Kaltsoyannis, J. Phys. Chem. C 126, 11426, 2022; Lukens et al., Chemical Science, 2023; and Itoh et al., Journal of Luminescence, 2009).", "r²SCAN+U can choose the wrong magnetic order, or give one to a crystal that really has none."], "caution": "Some of these results are doubtful; see the notes after them.", "values": {"electron_mass_mₑ": 50, "electron_masses_by_direction_mₑ": {"in the ab plane": 40, "along c": "over 50"}, "electron_density_of_states_mass_mₑ": 14, "effective_density_of_conduction_states_at_300_K_per_cm3": 1.3e+21, "conduction_bottom_at": "Γ", "distance_to_the_next_conduction_band_of_its_spin_eV": 0.0, "distance_to_the_conduction_bottom_of_the_other_spin_eV": 0.89, "hole_mass_mₑ": "over 50", "hole_masses_by_direction_mₑ": {"in the ab plane": "over 50", "along c": "over 50"}, "hole_density_of_states_mass_mₑ": 27, "effective_density_of_valence_states_at_300_K_per_cm3": 3.6e+21, "valence_top_at": "Γ", "distance_to_the_next_valence_band_of_its_spin_eV": 0.0, "distance_to_the_valence_top_of_the_other_spin_eV": 1.57}, "structure": {"cell": {"a": 5.076, "c": 22.643}, "sites": [["Na", "2b", 0, 0, 0.25], ["Na", "4f", "1/3", "2/3", 0.5237], ["Ce", "4f", "1/3", "2/3", 0.1449], ["C", "4e", 0, 0, 0.0626], ["C", "4f", "1/3", "2/3", 0.6765], ["O", "12k", 0.1463, 0.2926, 0.0617], ["O", "12k", 0.1876, 0.3752, 0.6752], ["F", "2c", "1/3", "2/3", 0.25]], "relaxed_in": "r²SCAN+U (U = 1 eV on Ce)", "starting_structure": "a calculated one from the Materials Project"}, "ground_state": {"method": "r²SCAN+U", "program": "dft", "energy_above_hull_meV_per_atom": 3, "magnetic_order": "ferromagnetic", "kind_of_order_is_decided_in_this_method": false}, "notes_on_the_results": {"notes": ["Electrons, whose edge lies at Γ: 40.3 mₑ in the ab plane and 95 along c, with a harmonic mean of 49.9. Their density-of-states mass, that of one band with both spins which would hold as many carriers as all their valleys do, is 14.2 mₑ. At the edge's own wavevector, the next band of its spin lies 0.02 eV higher. Among the states within 0.1 eV of the edge, that vertical distance falls to zero. The other spin's edge lies about 0.89 eV higher.", "Holes, whose edge lies at Γ: 2800 mₑ in the ab plane and 62000 along c, with a harmonic mean of 4100. Their density-of-states mass, that of one band with both spins which would hold as many carriers as all their valleys do, is 27.3 mₑ. Two bands of one spin meet at the edge, to within 5 meV. The other spin's edge lies about 1.57 eV lower.", "The gap of these bands, 1.94 eV, is well under HSE06's, 4.62, so their edges may be other states than the real ones, or have other shapes.", "The conduction band may be cerium's 4f, which r²SCAN misplaces.", "The remaining notes are on the crystal's structure and ground state.", "The magnetic order is undecided, since the lowest states are too close to rank with confidence."], "on_the_method": {"known_error": "We have no test on magnets or on bands as narrow as its electrons' and holes', whose masses depend strongly on the functional and the U, and whose real carriers often hop as small polarons."}}, "run_times": {"this_property": ["r²SCAN+U single point with band energies, 4 runs (44 atoms, 128 k-points, spin-polarised): from 83 s (bands at 20 k-points) to 4.9 min (bands at 320 k-points) on 16 vCPUs (AMD EPYC), summing to 12 min.", "BoltzTraP2, band interpolation and Boltzmann transport (44 atoms, 16 bands, 20 irreducible k-points): 3 s on 4 vCPUs (AMD EPYC).", "Together these used 3.3 vCPU-hours."]}}